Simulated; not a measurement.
{"formula": "BaV2As2", "space_group": "I4/mmm", "property": "magnetic ground state among collinear orders", "method": {"name": "r²SCAN", "program": "dft", "known_error": "On metals of V to Ni other than oxides and halides in our tests, it told rightly whether a magnet has a net moment or is an antiferromagnet in 82 of 96, made strong magnets' net moments 14% too large on average, and gave moments to 13 of 22 that have no magnetic order. Its competing phases and elements may have used any of our builds. Put on one zero, their energies agreed within 0.13 meV per atom in nine of ten, but about one magnetic run in fifty ended in another state."}, "notes": ["The moments are spins alone, and a site's is that within a sphere whose radius is about 0.4 of its atom's shortest bond.", "Plain r²SCAN's moments in the antiferromagnetic metals that we tested were about right where the measured ones are large, but 1 to 2 μB too high where those are about 2 μB or less. Plain r²SCAN also gives moments, small or large, to many metals that have no magnetic order.", "r²SCAN's large moments on V made several metals' volumes over 5% too large in our tests."], "caution": "Some of these results are doubtful; see the notes after them.", "structure": {"cell": {"a": 3.998, "c": 13.9}, "sites": [["Ba", "2a", 0, 0, 0], ["V", "4d", 0, 0.5, 0.25], ["As", "4e", 0, 0, 0.3608]], "relaxed_in": "r²SCAN", "starting_structure": "a calculated one from the Alexandria database"}, "values": {"magnetic_order": "antiferromagnetic", "kind_of_order_is_decided_in_this_method": true, "net_moment_μB_per_formula_unit": 0.0, "site_moments_μB": {"V": [1.55, -1.55]}, "list_of_orders": [{"order": "the ground state's order (spins opposed in all of the V–V pairs at 2.83 Å and none at 6.95 Å)", "energy_meV_per_magnetic_atom": -127}, {"order": "spins opposed in all of the V–V pairs at 2.83 Å and all at 6.95 Å", "energy_meV_per_magnetic_atom": -123}, {"order": "spins opposed in half of the V–V pairs at 2.83 Å and none at 6.95 Å", "energy_meV_per_magnetic_atom": -102}, {"order": "spins opposed in half of the V–V pairs at 2.83 Å and half at 6.95 Å", "energy_meV_per_magnetic_atom": -55}, {"order": "parallel spins (0.8 μB on V)", "energy_meV_per_magnetic_atom": 0}]}, "ground_state": {"method": "r²SCAN", "program": "dft", "energy_above_hull_meV_per_atom": 0}, "notes_on_the_results": {"notes": ["By their coarse meshes of k-points, the list's energies can be several meV off.", "Spins are opposed in all of the V–V pairs at 2.83 Å and in none at 4.00 Å. The spins form alternating (100) layers, 2.0 Å apart. Only some starts reach its moments, and DFT often gives such a metal moments that the real one lacks, so this one's may not be real.", "This is the lowest state found from 17 collinear starts. The list's distances and energies, per V, are from rougher runs with fewer k-points, on one structure close to the final one. With the two compared states relaxed and with the full k-points, this state lies 112 meV per V below parallel spins. The list leaves out further states, from −20 up.", "Parallel spins gain 10.1 meV per V over the state without moments, to which they first led, when they are relaxed from the opposed order's symmetrised structure and larger moments. The comparison of the orders is with that state."]}}